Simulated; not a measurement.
{"fragment": "SiH2I", "formula": "SiH2I", "covered_by": "Cl*, 7 in the cell, or 7.2 a nm²", "face": "CsCl-type RuSi(110)", "about": "Part of a network of reactions for the thermal atomic layer deposition of RuSi on itself. The slab was cut from the crystal at rev-vdW-DF2's lattice (a = 2.931 Å), and is 6.3 Å thick, with its lowest 50% of atoms held and Ru and Si outermost. In rev-vdW-DF2 it had the lowest surface energy of 8 endings of 5 low-index faces that aren't polar, each in its smallest cell, at chemical potentials midway between those of the film's equilibria with its two neighbouring solids. In rev-vdW-DF2's tests of this slab with Cl, CO and an adatom, a finer k-mesh than the energies' moved an energy of adsorption by up to 0.03 eV (1.5%), a wider cell (where the site was the same) by 0.02 eV (1.1%), and more held layers by 0.04 eV (2.2%), where the percentages are of those energies' mean size. The film is taken to be this form of the crystal, though it may grow in another, or be amorphous.", "method": "Plane-wave PAW DFT in our DFT code. rev-vdW-DF2 made the structures and vibrations, from starts that learned potentials proposed, and r²SCAN+rVV10, optB88-vdW and RPBE are single points on those structures. optB88-vdW is close kin to rev-vdW-DF2, so their agreement shows little. RPBE has no dispersion, so it binds large fragments too weakly, to the slab and to each other. A star marks what is adsorbed. Energies are electronic, with no zero-point energy unless they say so. PET-MAD ran with D3 dispersion. The slab is Ru32Si32, with its lowest 32 atoms held, in a cell of 0.97 nm² by 22.5 Å, with a dipole correction. Its k-mesh is 2×2 shifted for structures and 3×3 for energies, which are extrapolated from a Gaussian smearing of 0.2 eV. Each energy had a search for lower electronic states. rev-vdW-DF2's also tested for a magnet, and the other methods have spin only where it found one. In a bond or a structure the slab's atoms are marked (s) and the layer's (l), and z is from the slab's highest atom under the layer alone. Atoms count as bonded within 1.22 times the sum of their covalent radii plus 0.1 Å, and hollows of different stacking aren't told apart. Wavenumbers are with the slab held still, so by the reduced mass the stretch of a bond to one of its atoms is too low, by up to about half where that atom is much the lighter. The layer is held still too, so the stretch of a heavy atom's bond to one of its light atoms can be several times too low. The layer's copies are spectators, and whatever the equation names is added to them. Every structure has that same count, which stay whole on the slab but are arranged anew, and its energy is taken against the layer alone, as its own search arranged it, which needn't be the lowest way. What is added can squeeze the spectators into the rest of a small cell, which can cost more than on a wide face at this coverage. Only a metal atom that is added, bare or in a complex, may bond to spectators, and not if one of its ligands is their like. Any other bond to one counts as another species, and so as another step. Whether such a layer would form, or last at a process's temperature, isn't tested here.", "the_layer_alone_in_rev-vdW-DF2": {"copies_by_their_bonds": {"Cl to 1 Ru and 1 Si": 4, "Cl to 1 Ru": 1, "Cl to 2 Ru and 1 Si": 1, "Cl to 1 Si": 1}}, "known_errors": ["Against 9 binding energies of H, O and small molecules on Ru, Rh and Ir, derived from measurements, the mean absolute error was 0.33 eV (29% of the mean size) in rev-vdW-DF2, 0.49 (43%) in r²SCAN+rVV10, 0.33 (29%) in optB88-vdW and 0.29 (25%) in RPBE. In rev-vdW-DF2, all of them were too strong. RPBE's error is mostly that of NH₃ and two alkanes, which it binds too weakly or not at all. In rev-vdW-DF2, 7 differences between them of over 0.2 eV (0.61 on average) were 25% off, and 100% had the right sign. So rev-vdW-DF2 missed our pass mark (0.2 eV and 25%, with differences under 50% off and 85% right in sign). Trends between faces are barely tested. No measured case had a halogen, a precursor or a large ligand, or was on Mo or a compound.", "That check is of clean faces. Among spectators only two values were checked, water's binding among O on Ru and CO's barrier to burning among O on Rh (with 0.44 of a layer, against the measured 0.5), and the mean absolute error was 0.18 eV (20% of the mean size) in rev-vdW-DF2, 0.33 (37%) in r²SCAN+rVV10, 0.18 (21%) in optB88-vdW and 0.27 (30%) in RPBE. These are too few for a pass.", "A lower arrangement may exist. A fragment that is no step's reactant has seldom had such a start.", "Of 161 random states and tops on covered faces, a search twice as long from another seed found one lower by over 0.1 eV for 29 (18%), by 1.12 eV at most, and only a higher one for 25. It found one for 1 of the 2 that had none.", "In 14 random cases with no spin in the narrower cells, VASP's r²SCAN+rVV10 gave the saddles' heights over their two ends within 0.008 eV of this program's on average (1.0% of their mean size), and 0.04 eV at worst."], "search": "The learned potential PET-MAD relaxed 128 starts, and then 64 changes to the lowest. Some were set aside, as it bonded to a spectator (36 starts); a spectator rose out of contact with the slab (15 starts). Another learned potential relaxed the lowest again. DFT relaxed 5 of the proposed structures.", "reaction": "SiH4(g) + HI(g) → SiH2I* + 1.5 H2(g)", "its_energy_eV": {"covered": {"rev-vdW-DF2": -1.56, "r²SCAN+rVV10": -1.54, "optB88-vdW": -1.53, "RPBE": -0.27, "range": "1.29 eV, 105% of their mean size (0.03 eV without RPBE)", "signs": "agree"}, "clean": {"rev-vdW-DF2": -2.31, "r²SCAN+rVV10": -2.42, "optB88-vdW": -2.26, "RPBE": -1.42}}, "rise_from_the_clean_face_eV": {"rev-vdW-DF2": 0.75, "r²SCAN+rVV10": 0.88, "optB88-vdW": 0.74, "RPBE": 1.15, "range": "0.41 eV, 47% of their mean size (0.14 eV without RPBE)", "signs": "agree"}, "in_rev-vdW-DF2": {"bonded": "Si to 2 Ru and 1 Si; H to 1 Ru", "bonded_on_the_clean_face": "Si to 1 Ru; I to 1 Ru", "bonds_to_the_slab_Å": {"Si1–Ru(s)": [2.42, 2.62], "Si1–Si(s)": [2.87], "H3–Ru(s)": [1.75]}, "own_bonds_Å": {"Si1–H2": 1.49, "Si1–H3": 1.69, "Si1–I4": 2.48}, "bader_charge_e": 0.19, "bader_charges_e": {"Si1": 1.65, "H2": -0.61, "H3": -0.44, "I4": -0.41}, "work_function_eV": {"the_layer_alone": 5.92, "with_it": 5.88}, "wavenumbers_cm-1": "32 51 80 197 250 371 510 681 751 1212 1479 2166", "to_the_nearest_spectators_Å": ["H3–Cl(l) 2.98", "Si1–Cl(l) 3.42", "I4–Cl(l) 3.57"], "structure_Å": "Si1 0.00 0.00 1.40; H2 -1.12 0.67 2.12; H3 -0.76 -1.48 1.13; I4 1.46 -0.68 3.28; Si(s) -1.67 0.92 -0.74; Ru(s) 0.86 0.86 -0.69; Ru(s) -0.81 -1.46 -0.62; Cl(l) -2.46 -3.83 1.80; Cl(l) -0.05 3.32 2.22; Cl(l) 1.18 -3.72 1.44"}, "notes_on_the_results": {"doubts": ["SiH2I*, with the layer, moves an atom of the slab by about 0.76 Å, so it doesn't simply lie on the face as that was cut."]}, "run_times": ["a search for a fragment's layers with the learned potential PET-MAD (80 atoms): 1,948 s on 16 vCPUs (AMD EPYC).", "anneals by molecular dynamics, and relaxations with a learned potential, and not DFT (71 atoms): 162 s on one shared H100.", "relaxations with a learned potential, and not DFT, 2 runs (71 to 75 atoms): 1 to 2 s each on one shared H100.", "rev-vdW-DF2 relaxation of a slab in our DFT code, 10 runs (71 to 75 atoms): 51 to 204 s each on 16 vCPUs (AMD EPYC, Intel Xeon).", "rev-vdW-DF2 single point on a slab in our DFT code, with a search for lower electronic states, 4 runs (71 to 75 atoms): 15 to 240 s each on 16 vCPUs (AMD EPYC, Intel Xeon).", "a search for a fragment's poses with the learned potential PET-MAD (68 atoms): 140 s on 16 vCPUs (AMD EPYC).", "a search for a fragment's poses among spectators with the learned potential PET-MAD (75 atoms): 589 s on 16 vCPUs (Intel Xeon).", "r²SCAN+rVV10 single point on a slab in our DFT code, with a search for lower electronic states, 2 runs (71 to 75 atoms): 78 to 106 s each on 16 vCPUs (AMD EPYC).", "optB88-vdW single point on a slab in our DFT code, with a search for lower electronic states, 2 runs (71 to 75 atoms): 42 to 48 s each on 16 vCPUs (AMD EPYC, Intel Xeon).", "RPBE single point on a slab in our DFT code, with a search for lower electronic states, 2 runs (71 to 75 atoms): 32 to 136 s each on 16 vCPUs (AMD EPYC, Intel Xeon).", "rev-vdW-DF2 force constants of an adsorbate by finite differences in our DFT code (75 atoms): 225 s on 16 vCPUs (AMD EPYC)."]}